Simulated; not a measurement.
{"formula": "La12Co6Pd", "space_group": "Im-3", "property": "magnetocrystalline anisotropy and orbital moments", "method": {"name": "r²SCAN with spin–orbit coupling, in the projected form, by second variation, summed by tetrahedra", "program": "dft", "known_error": "On 20 ferromagnetic metals in our tests, given their measured structures and orders, it had the measured easy direction for 16 and the anisotropy constant within a factor of two for 10, but another order can reverse its sign. r²SCAN has no unique form for spins that can tilt. On 60 random magnets with small cells, in the DFT code but with smearing, older PAW data and coarser k-meshes, the spin–orbit part in its multicollinear form, which we trust less, differed from the projected form's by a median of 21%, and had the other sign for 6. In the projected form, second variation came within 10% of self-consistent runs for 56 of the 58 of those that had both."}, "notes": ["In the calculated order, spins are parallel out to 2.27 Å, and opposed in 2/3 of the Co–Co pairs at 4.07 Å. The real crystal's pattern can be another.", "The anisotropy is for 0 K, and includes the dipolar energy. We haven't tested the orbital moments against measurements.", "The remaining notes are on the crystal's structure and ground state.", "r²SCAN puts the magnetic metals Cr, Fe and Co too low in energy beside many of their compounds, so one that has been made can seem unstable, most of all where that element is among its competing phases.", "r²SCAN can give a metal moments that are too large, or that the real one lacks, and can choose the wrong order."], "caution": "The crystal's structure or ground state is in some doubt; see the notes after the results.", "structure": {"cell": {"a": 10.086}, "sites": [["La", "24g", 0, 0.1909, 0.3061], ["Co", "12e", 0.1125, 0, 0.5], ["Pd", "2a", 0, 0, 0]], "relaxed_in": "r²SCAN", "starting_structure": "a calculated one from the Alexandria database"}, "values": {"anisotropy_constant_MJ_per_m3": 0.071, "anisotropy_energy_meV_per_magnetic_atom": 0.038, "easy_axis": "c", "hard_axis": "b", "direction_is_clear_of_the_k_point_error": true, "orbital_moments_μB": {"spins along c": {"La": -0.004, "Co": 0.044}, "spins along a": {"La": -0.003, "Co": 0.044}}}, "ground_state": {"method": "r²SCAN", "program": "dft", "energy_above_hull_meV_per_atom": 100, "magnetic_order": "ferrimagnetic", "kind_of_order_is_decided_in_this_method": false}, "notes_on_the_results": {"notes": ["Spin–orbit coupling is added to the collinear state by second variation. In r²SCAN the spin moments within atomic spheres are La 0.00 and −0.07; Co 0.91 and −1.01 μB.", "The easiest direction is c. Spins along a cost 0.0378 meV per magnetic atom more, and along b, the hardest, 0.0827. The barrier between the first two is K = 0.071 MJ/m³, to within about 0.023 from the k-points and how they are summed. The order has less symmetry than the crystal, and these directions are for one of its domains.", "In meV per magnetic atom, the energy along a less that along c is made of +0.044 from spin–orbit coupling in second variation with smearing, −0.006 from removing the smearing and +0.000 from the dipolar fields between the atoms (without a sample's shape). Half the change in each element's spin–orbit energy is La +0.003, Co +0.043, Pd −0.002. That splits what two elements cause together equally between them, and would add up to the first part if second order were exact.", "Orbital moments are means over a site's atoms, projected on orthogonalised (Löwdin) atomic orbitals, in second variation, and positive where parallel to the atom's spin.", "The dipolar part is summed over the spin density of the run without spin–orbit coupling. It leaves out each atom's field on itself, taking an atom to be all the points that lie nearest to it. With touching spheres as the atoms, it would be −0.0002 meV per magnetic atom, in place of −0.0004.", "In its projected form, r²SCAN sees the spin density only along the direction that is being tested, so a tilt of the spins away from that direction has no exchange field.", "The finest k-mesh has 768 points. The directions' energies are summed on it by tetrahedra, which have no smearing but converge more slowly with the k-mesh. The density, the spin and orbital moments and the elements' shares have a Gaussian smearing of 0.1 eV. The PAW data and the cutoff, of 561 eV, are the defaults of the DFT code.", "The remaining notes are on the crystal's structure and ground state.", "The magnetic order is undecided, since the lowest states are too close to rank with confidence.", "A non-collinear magnetic order, of which none was calculated, is likely to be lower.", "In its magnetic order, a distortion strains the crystal by up to 0.3% and shifts atoms by up to 0.02 Å, which is averaged out in the structure that is given."]}, "run_times": {"this_property": ["r²SCAN single point (19 atoms, 96 k-points, spin-polarised): 2.3 min on 8 vCPUs (Intel Xeon).", "NumPy and SciPy, dipolar sum over the spin density: 18 s on 8 vCPUs (Intel Xeon).", "r²SCAN single point with force-theorem magnetic anisotropy, continued from the converged state, 2 runs (19 atoms, 96 k-points, spin-polarised): 3.0 min and 16 min (768-point k-mesh for the non-self-consistent bands) on 8 vCPUs (Intel Xeon).", "Together these used 2.9 vCPU-hours."]}}